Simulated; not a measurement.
{"formula": "Ge2TeSe", "space_group": "R-3m", "property": "Seebeck coefficient against doping and temperature", "of": {"carriers": "holes"}, "method": {"name": "Boltzmann equation at a constant relaxation time, on HSE06's bands with spin–orbit coupling, as our own script fitted them to its levels and r²SCAN's", "program": "The DFT code and BoltzTraP2 26.3.1", "known_error": "In our tests on 16 doped crystals with gaps under 1 eV in r²SCAN, it missed 66 measured coefficients by 20 μV/K in the median, and nine in ten by under 70."}, "notes": ["BoltzTraP2 interpolated the bands from 796 k-points that symmetry leaves distinct, and misses further points near the edges by about 4 meV.", "The undoped values hang on the gap, and the coefficient above all on the assumption that electrons and holes have the same relaxation time. At 300 K they hold only for a perfect crystal, since a real one's defects can outnumber so few carriers.", "Each mass is that of one parabolic band with as many holes and the same conductivity or Seebeck coefficient. Those are of the holes alone, and count the undoped crystal's own among them.", "The values without an axis are for grains of all orientations side by side.", "While one sign of carrier conducts, the coefficient depends on how the relaxation time changes with energy, and not on its length. The second set of values has scattering in proportion to the density of states, which in doped crystals missed measurements by more, nearly always falling short, and sometimes had the wrong sign.", "Doping only moves the Fermi level in the static crystal's bands, which is crude at 10²¹ per cm³. Phonon drag and polarons are left out, and whether the crystal can be so doped or so heated isn't calculated.", "The remaining notes are on the crystal's structure and ground state.", "The ground state's two gaps alone don't show whether spin–orbit coupling has inverted the bands.", "With spin–orbit coupling a gap in r²SCAN is usually too narrow, unless the bands are inverted, so it needn't be nearer the real one than the gap without."], "caution": "Some of these results are doubtful; see the notes after them.", "values": {"net_doping_per_cm3": [1e+18, 1e+19, 1e+20, 1e+21], "seebeck_coefficient_microvolt_per_K": {"300 K": [255, 104, 60, null], "600 K": [361, 206, 139, 76], "900 K": [155, 293, 205, 105]}, "seebeck_coefficient_with_scattering_by_density_of_states_microvolt_per_K": {"300 K": [184, 45, -17, null], "600 K": [278, 106, -5, 23], "900 K": [248, 167, 30, 12]}, "seebeck_coefficient_by_axis_microvolt_per_K": {"a": {"300 K": [259, 106, 61, null], "600 K": [362, 208, 140, 76], "900 K": [138, 293, 206, 104]}, "c": {"300 K": [248, 101, 59, null], "600 K": [359, 202, 138, 76], "900 K": [188, 294, 204, 105]}}, "conductivity_over_relaxation_time_1e18_per_ohm_m_s": {"300 K": [0.57, 4.8, 28, null], "600 K": [0.46, 4.0, 27, 190], "900 K": [1.2, 3.3, 24, 170]}, "conductivity_over_relaxation_time_by_axis_1e18_per_ohm_m_s": {"a": {"300 K": [0.54, 4.6, 28, null], "600 K": [0.45, 3.9, 26, 180], "900 K": [1.2, 3.3, 24, 170]}, "c": {"300 K": [0.64, 5.0, 28, null], "600 K": [0.49, 4.2, 27, 190], "900 K": [1.2, 3.4, 25, 180]}}, "undoped_seebeck_coefficient_microvolt_per_K": {"300 K": 348, "600 K": 165, "900 K": 81}, "undoped_seebeck_coefficient_with_scattering_by_density_of_states_microvolt_per_K": {"300 K": 645, "600 K": 375, "900 K": 254}, "undoped_seebeck_coefficient_by_axis_microvolt_per_K": {"a": {"300 K": 293, "600 K": 137, "900 K": 61}, "c": {"300 K": 450, "600 K": 219, "900 K": 122}}, "undoped_conductivity_over_relaxation_time_1e18_per_ohm_m_s": {"300 K": 0.00039, "600 K": 0.11, "900 K": 1.1}, "undoped_conductivity_over_relaxation_time_by_axis_1e18_per_ohm_m_s": {"a": {"300 K": 0.00038, "600 K": 0.11, "900 K": 1.1}, "c": {"300 K": 0.00041, "600 K": 0.11, "900 K": 1.1}}, "undoped_carriers_of_each_sign_per_cm3": {"300 K": 480000000000000.0, "600 K": 1.8e+17, "900 K": 2.4e+18}, "fermi_level_below_the_valence_band_top_eV": {"300 K": [0.0, 0.09, 0.29, null], "600 K": [-0.08, 0.05, 0.25, 0.49], "900 K": [-0.13, -0.02, 0.19, 0.47]}, "conductivity_mass_in_electron_masses": {"300 K": [0.049, 0.059, 0.1, null], "600 K": [0.064, 0.071, 0.11, 0.15], "900 K": [0.087, 0.091, 0.12, 0.16]}, "seebeck_mass_in_electron_masses": {"300 K": [0.15, 0.17, 0.44, null], "600 K": [0.2, 0.23, 0.59, 1.3], "900 K": [0.37, 0.41, 0.72, 1.3]}, "highest_power_factor_over_relaxation_time_1e10_W_per_m_K2_s": {"300 K": 56, "600 K": 130, "900 K": 200}, "doping_at_that_power_factor_per_cm3": {"300 K": 4e+20, "600 K": 5e+20, "900 K": 6e+20}, "seebeck_coefficient_at_that_power_factor_microvolt_per_K": {"300 K": 75, "600 K": 108, "900 K": 131}, "with_a_coefficient_of_at_least_100_microvolt_per_K": {"highest_power_factor_over_relaxation_time_1e10_W_per_m_K2_s": {"300 K": 5.2}, "doping_at_that_power_factor_per_cm3": {"300 K": 6e+18}, "seebeck_coefficient_at_that_power_factor_microvolt_per_K": {"300 K": 132}}, "gap_of_these_bands_eV": 0.44}, "structure": {"cell": {"a": 4.108, "c": 20.02}, "sites": [["Ge", "6c", 0, 0, 0.2447], ["Te", "3a", 0, 0, 0], ["Se", "3b", 0, 0, 0.5]], "relaxed_in": "r²SCAN", "starting_structure": "a calculated one from the Materials Project"}, "ground_state": {"method": "r²SCAN", "program": "dft", "energy_above_hull_meV_per_atom": 97, "magnetic_order": "none"}, "notes_on_the_results": {"notes": ["The bands are r²SCAN's, corrected by a fit to HSE06's own levels at 77 k-points. Near the edges the fit misses a point that is left out of it by about 7 meV, on average.", "The bands have a gap of 0.44 eV, against a gap of 0.15 eV in r²SCAN with spin–orbit coupling.", "Within 0.3 eV of their top, the valence bands have maxima at the zone-boundary point k = (0, 0.5, 1) (3 valleys) and at Γ (one valley, 0.02 eV lower). Here k is in the reciprocal axes of the conventional cell. Near the conduction band's bottom the fit misses one of HSE06's own levels by 31 meV. Valleys with a barrier of under 15 meV between them count as one.", "The undoped crystal's own electrons and holes change the coefficient by 10 μV/K or more up to 10¹⁸ per cm³ at 600 K and up to 10¹⁹ at 900 K, and the second set's often at heavier doping and lower temperature too. Those values hang on the gap, and on giving electrons and holes the same relaxation time.", "A null Seebeck coefficient at one doping is where the Fermi level would lie over 0.5 eV beyond the gap, which wasn't calculated.", "The highest power factor is sought among the dopings of 10¹⁷ to 10²¹ per cm³ that give the coefficient the carriers' own sign, and leave the Fermi level within 0.5 eV of the gap. At 300 K its coefficient is under 100 μV/K in size, so the carriers' own conduction of heat would leave a poor thermoelectric.", "The remaining notes are on the crystal's structure and ground state.", "In r²SCAN, a gap as narrow as this crystal's is often half the real one, or less."]}, "run_times": {"this_property": ["r²SCAN+SOC single point with band energies, 4 runs (4 atoms, 196 k-points): from 11 s (bands at 10 k-points) to 18 s (bands at 58 k-points) on 4 vCPUs (AMD EPYC), summing to 53 s.", "r²SCAN+SOC single point with band energies, 6 runs (4 atoms, 196 k-points): from 8 s (bands at 134 k-points) to 13 s (bands at 133 k-points) on 16 vCPUs (AMD EPYC), summing to 63 s.", "Gaussian-process model of a hybrid's correction to the bands, 4 runs: 2 s each on 4 vCPUs (Intel Xeon), summing to 8 s.", "HSE06+SOC single point with band energies, 3 runs (4 atoms, 64 k-points, light settings): from 40 s (bands at 20 k-points) to 54 s (bands at 27 k-points) on 16 vCPUs (AMD EPYC), summing to 2.3 min.", "BoltzTraP2, band interpolation and Boltzmann transport (4 atoms, 5 bands, 796 irreducible k-points): 32 s on 4 vCPUs (Intel Xeon).", "BoltzTraP2, band interpolation and search for valleys (4 atoms, 5 bands, 796 irreducible k-points): 35 s on 4 vCPUs (Intel Xeon).", "Together these used 62 vCPU-minutes."]}}